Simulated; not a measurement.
{"title": "CH₃F breaking its C–F bond, on bare monoclinic HfO₂(-111)", "sort": "an etchant's dissociation", "process": "chemical etching, by neutral molecules or atoms in a vacuum, with no ions, light or solvent", "equation": "the surface + CH₃F(g) → CH₃ (on 1 O) + F (on 1 Hf)", "notation": "A star marks an atom that is bound to the rest of the solid, a dot a dangling bond, and (g) one molecule or atom in the gas.", "surface": "bare monoclinic HfO₂(-111).", "molecules": ["CH₃F, fluoromethane"], "series": [{"series": "A molecule breaks one of its bonds on a bare surface (the surface: bare monoclinic HfO₂(-111))", "what_changes": "the etchant", "here": "CH₃F"}, {"series": "A molecule breaks one of its bonds on a bare surface (the etchant: CH₃F)", "what_changes": "the surface and its site", "here": "bare monoclinic HfO₂(-111)"}], "method": {"slab": "The slab was cut from the bulk crystal, with 3 trilayers, of which the lowest is held. Its back is bare and relaxed. For this record DFT relaxed all but the 36 held atoms of the slab's 108 (Hf₃₆O₇₂), in a periodic cell of 11.87 by 12.09 Å at 114° (1.31 nm²) that is 25 Å high.", "dft": "Plane-wave PAW DFT, with a cutoff of 570 eV (around which the plane waves fade out), the Γ point alone, Gaussian smearing of 0.01 eV and a dipole correction. Each gas is one molecule in a box, at the same cutoff. Structures were converged on r²SCAN+rVV10's own forces, to 0.03 eV/Å unless a doubt says otherwise, by our optimiser, in which a learned potential only chooses the next point. Each energy is then a single point with a search for lower electronic states, magnetic ones included. The values in HSE06-D3(BJ), rev-vdW-DF2, RPBE and ωB97M-V are such single points on r²SCAN+rVV10's structures, and not those methods' own minima or saddles. RPBE has no dispersion term, so can put a state that dispersion binds, as it does a large adsorbed molecule, far too high.", "search": "Paths were searched with the potential PET-MAD (PET-MAD-S 1.6, learned from r²SCAN without spin), with D3(BJ) added. From 15 choices of reacting atoms it relaxed 112 poses with the bonds half made, tried to climb from 16 of them to saddles, and drove the bonds from 10 other starts, and found 25 paths, repeats included. 6 of the lowest paths were then tried in DFT. The record gives one that runs downhill from the gas if there is one, and otherwise the lowest, preferring those without side reactions. Each saddle has a negative curvature in DFT, and was followed down on both sides. A lower path, or another reaction altogether, may exist. Any barrier between the gas and the path's start wasn't searched for in DFT. Beside those counts, a second search from 40 new starts, with another learned potential, offered DFT no further path. The lowest product was sought from poses of the whole gas, and then by 658 relaxations in another learned potential, with the fragments set down at random sites or as in like cases' products. DFT relaxed 4 of the forms that those searches gave. The times that are listed leave out those searches' runs on the potentials.", "zero_point_terms": "They are harmonic, from the vibrations of 15 atoms at and around the reacting bonds, with all the others held.", "warnings": "The optimiser's points go through the program's interface for dynamics, which can warn of a trajectory's energy whenever the search jumps to an unrelated structure. A real change of electronic state at a given structure shows against its single point, and is then listed as a doubt."}, "known_errors": ["This sort of step hasn't been checked against measurements. Where 17 saddles from the same search were set against experiments, mostly for small molecules on silicon and metals, r²SCAN+rVV10's energy from the gas was off by 0.38 eV on average (70% of their mean size), and too low in 16.", "In a random 44 steps with a whole barrier, a harder search from another seed moved that by a mean 0.04 eV (3%), and lowered no highest saddle by over 0.05 eV, but in two it found only a barrier 0.3 or 0.5 eV (5 or 48%) higher. Of eight with a partial or stray path, it lowered one by 1.05 eV (75% of those barriers' mean). Of 11 with no barrier, it gave a saddle in one. ", "Energies are electronic ones, extrapolated to no smearing, with no zero-point, thermal or entropy terms and no spin–orbit coupling. They hold for this slab and coverage, and the slab's size wasn't varied for this case.", "The usual search tries only some starts, at nearby pairs of sites, so for a dissociation it can miss a much easier route, such as an attack from another side or by a farther atom."], "reacting_bonds": {"mechanism_searched": "One C–F bond parts. The halves were drawn towards open atoms of the surface, but are free to end anywhere, or to part further.", "site_and_mechanism": "with F drawn to Hf and C to O", "bonds_to_break": ["F113–C109"], "pairs_that_the_search_drew_together": ["Hf91–F113", "O108–C109"]}, "outcome": "One saddle was found on the path. The lowest product found with no other bond of the gas parted is another form of CH₃ (on 1 O) + F (on 1 Hf).", "values": [{"quantity": "barrier", "definition": "The energy of the saddle less that of the path's start.", "eV": {"r²SCAN+rVV10": 1.44, "HSE06-D3(BJ)": 1.64, "rev-vdW-DF2": 1.38, "RPBE": 1.61, "ωB97M-V": 1.61}, "agreement": "The slab's 4 methods with dispersion span 0.26 eV, or 18% of r²SCAN+rVV10's value.", "zero_point_term_to_add_eV": {"r²SCAN+rVV10": -0.04}}, {"quantity": "saddle's energy from the gas", "definition": "The energy of the saddle less that of the reactants apart. It's negative where the saddle lies below the gas's level.", "eV": {"r²SCAN+rVV10": 0.64, "HSE06-D3(BJ)": 0.94, "rev-vdW-DF2": 0.75, "RPBE": 1.48, "ωB97M-V": 0.8}, "agreement": "The slab's 4 methods with dispersion agree on the sign, and span 0.30 eV, or 47% of r²SCAN+rVV10's value. RPBE, without dispersion, has the same sign as r²SCAN+rVV10.", "zero_point_term_to_add_eV": {"r²SCAN+rVV10": 0.01}}, {"quantity": "reverse barrier", "definition": "The energy of the saddle less that of the path's end.", "eV": {"r²SCAN+rVV10": 2.71, "HSE06-D3(BJ)": 2.97, "rev-vdW-DF2": 2.61, "RPBE": 2.77, "ωB97M-V": 2.91}, "agreement": "The slab's 4 methods with dispersion span 0.36 eV, or 13% of r²SCAN+rVV10's value.", "zero_point_term_to_add_eV": {"r²SCAN+rVV10": -0.03}}, {"quantity": "adsorption energy", "definition": "The energy of the path's start less that of the reactants apart. It's negative where the gas binds, before it reacts. Only places near the reacting sites were searched.", "eV": {"r²SCAN+rVV10": -0.79, "HSE06-D3(BJ)": -0.7, "rev-vdW-DF2": -0.63, "RPBE": -0.12, "ωB97M-V": -0.8}, "agreement": "The slab's 4 methods with dispersion agree on the sign, and span 0.17 eV, or 22% of r²SCAN+rVV10's value. RPBE, without dispersion, has the same sign as r²SCAN+rVV10.", "zero_point_term_to_add_eV": {"r²SCAN+rVV10": 0.05}}, {"quantity": "reaction energy", "definition": "The energy of the path's end less that of the reactants apart. It's negative where the step releases energy. The product is the minimum in which this path ends, and may not be the lowest.", "eV": {"r²SCAN+rVV10": -2.07, "HSE06-D3(BJ)": -2.03, "rev-vdW-DF2": -1.86, "RPBE": -1.29, "ωB97M-V": -2.11}, "agreement": "The slab's 4 methods with dispersion agree on the sign, and span 0.25 eV, or 12% of r²SCAN+rVV10's value. RPBE, without dispersion, has the same sign as r²SCAN+rVV10.", "zero_point_term_to_add_eV": {"r²SCAN+rVV10": 0.05}}, {"quantity": "reaction energy to the lowest product found", "definition": "The energy of the same bond's splitting, to the lowest product of a separate search over sites and conformers, which a learned potential proposed and DFT relaxed. No path to that product was calculated. This case's series take this value. In it C109 is bonded to H111, H112, H110 and O106; F113 is bonded to Hf88. r²SCAN+rVV10 chose that product, and in RPBE the record's other one is lower.", "eV": {"r²SCAN+rVV10": -2.19, "HSE06-D3(BJ)": -2.12, "rev-vdW-DF2": -1.95, "RPBE": -1.24, "ωB97M-V": -2.22}, "agreement": "The slab's 4 methods with dispersion agree on the sign, and span 0.27 eV, or 12% of r²SCAN+rVV10's value. RPBE, without dispersion, has the same sign as r²SCAN+rVV10."}], "rate_constants": {"about": "log₁₀ of rates in s⁻¹ over one saddle at one site, by harmonic transition-state theory. Each takes its method's energies, and r²SCAN+rVV10's quantum vibrations of the atoms that the zero-point terms cover, with those under 50 cm⁻¹ raised to that. The spread is that of the methods with dispersion. It isn't the whole error, since tunnelling, other paths, anharmonic motion and the other atoms' entropy are left out. None is given where a barrier is too low for the theory, or from a molecule that the method binds by under 3kT. They haven't been checked against measurements, and aren't rates of growth or etching.", "tables": [{"of": "From the gas over the saddle. It's for a free site and an ideal gas at 1 Torr, and holds while adsorbed molecules mostly desorb again. None is given where they would mostly fill the site.", "rates": [{"celsius": 25, "log10_per_second": {"r²SCAN+rVV10": null, "HSE06-D3(BJ)": null, "rev-vdW-DF2": -11.7, "RPBE": -24.1, "ωB97M-V": null}}, {"celsius": 250, "log10_per_second": {"r²SCAN+rVV10": -5.0, "HSE06-D3(BJ)": -7.9, "rev-vdW-DF2": -6.0, "RPBE": -13.1, "ωB97M-V": -6.6}, "spread_in_decades": 2.9}, {"celsius": 600, "log10_per_second": {"r²SCAN+rVV10": -2.2, "HSE06-D3(BJ)": -3.9, "rev-vdW-DF2": -2.8, "RPBE": -7.0, "ωB97M-V": -3.1}, "spread_in_decades": 1.7}]}, {"of": "From the path's start over the saddle. The molecule can desorb instead, so this doesn't rank gases by how readily they react.", "rates": [{"celsius": 25, "log10_per_second": {"r²SCAN+rVV10": -11.8, "HSE06-D3(BJ)": -15.1, "rev-vdW-DF2": -10.8, "RPBE": null, "ωB97M-V": -14.6}, "spread_in_decades": 4.3}, {"celsius": 250, "log10_per_second": {"r²SCAN+rVV10": -1.6, "HSE06-D3(BJ)": -3.5, "rev-vdW-DF2": -1.0, "RPBE": null, "ωB97M-V": -3.2}, "spread_in_decades": 2.5}, {"celsius": 600, "log10_per_second": {"r²SCAN+rVV10": 3.9, "HSE06-D3(BJ)": 2.8, "rev-vdW-DF2": 4.2, "RPBE": null, "ωB97M-V": 2.9}, "spread_in_decades": 1.4}]}, {"of": "Backwards from the path's end over the saddle.", "rates": [{"celsius": 25, "log10_per_second": {"r²SCAN+rVV10": -33.3, "HSE06-D3(BJ)": -37.7, "rev-vdW-DF2": -31.5, "RPBE": -34.3, "ωB97M-V": -36.6}, "spread_in_decades": 6.2}, {"celsius": 250, "log10_per_second": {"r²SCAN+rVV10": -13.8, "HSE06-D3(BJ)": -16.3, "rev-vdW-DF2": -12.7, "RPBE": -14.3, "ωB97M-V": -15.7}, "spread_in_decades": 3.6}, {"celsius": 600, "log10_per_second": {"r²SCAN+rVV10": -3.3, "HSE06-D3(BJ)": -4.8, "rev-vdW-DF2": -2.7, "RPBE": -3.7, "ωB97M-V": -4.5}, "spread_in_decades": 2.1}]}]}, "states": {"about": "All of these are r²SCAN+rVV10's, unless a key names another method. An atom's number is its place in the cell, and a bonded neighbour is any atom within about 1.3 times the sum of the covalent radii, which at a saddle can be a mere contact. Energies count from the surface before the step, with any arriving gas far away. An imaginary wavenumber is from DFT's curvature along a direction that the optimiser's model gave, so its size is a lower limit. Stiff vibrations are the harmonic ones above 1300 cm⁻¹, of the atoms around the reacting bonds alone. A slab's gap and edges are those of the whole thin slab at its k-points, surface states and underside included, so they aren't the material's own. Where a molecule has no bound empty level, its LUMO is a state of its box. The dipole is the whole cell's, and is positive where its positive end is on top.", "in_order": [{"state": "the surface before the step", "is": "a minimum", "bonded_neighbours_Å": {"Hf91": "O70 2.00, O103 2.07, O87 2.10, O94 2.15, O101 2.23, O79 2.23", "O108": "Hf84 1.97, Hf98 1.97"}, "bader_charges_e": {"Hf91": 2.69, "O108": -1.25}, "gap_eV": {"r²SCAN+rVV10": 4.56, "HSE06-D3(BJ)": 5.67}, "band_edges_from_the_vacuum_eV": {"r²SCAN+rVV10": {"highest_filled": -6.86, "lowest_empty": -2.3}, "HSE06-D3(BJ)": {"highest_filled": -7.54, "lowest_empty": -1.87}}, "dipole_e_Å": 0.0}, {"state": "the arriving gas", "is": "a molecule of CH₃F", "lengths_Å": {"F113–C109": 1.39}, "stiff_vibrations_per_cm": [1481, 1491, 1491, 3025, 3110, 3112], "bonded_neighbours_Å": {"C109": "H111 1.09, H112 1.09, H110 1.09, F113 1.39", "F113": "C109 1.39"}, "bader_charges_e": {"C109": 0.62, "F113": -0.67}, "homo_lumo_gap_eV": {"r²SCAN+rVV10": 8.36, "HSE06-D3(BJ)": 9.09}}, {"state": "the path's start", "is": "a minimum", "energy_eV": -0.79, "lengths_Å": {"F113–C109": 1.44, "Hf91–F113": 2.31, "O108–C109": 3.18}, "stiff_vibrations_per_cm": [1471, 1481, 1500, 3040, 3155, 3168], "bonded_neighbours_Å": {"Hf91": "O70 2.05, O103 2.08, O87 2.11, O94 2.14, O79 2.23, O101 2.28, F113 2.31", "O108": "Hf98 1.98, Hf84 1.98", "C109": "H111 1.09, H112 1.09, H110 1.09, F113 1.44", "F113": "C109 1.44, Hf91 2.31"}, "bader_charges_e": {"Hf91": 2.73, "O108": -1.27, "C109": 0.47, "F113": -0.69, "sum over the atoms from the gas": 0.01}, "gap_eV": {"r²SCAN+rVV10": 4.56, "HSE06-D3(BJ)": 5.65}, "dipole_e_Å": 0.38}, {"state": "the saddle", "is": "a saddle", "energy_eV": 0.64, "lengths_Å": {"F113–C109": 1.95, "Hf91–F113": 2.11, "O108–C109": 2.18}, "imaginary_wavenumber_per_cm": 574, "stiff_vibrations_per_cm": [1398, 1426, 3112, 3313, 3434], "bonded_neighbours_Å": {"Hf91": "O103 2.07, O94 2.13, O87 2.15, O70 2.15, O79 2.23, O101 2.37, F113 2.11", "O108": "Hf98 2.05, Hf84 2.06", "C109": "H110 1.06, H112 1.07, H111 1.09", "F113": "Hf91 2.11"}, "bader_charges_e": {"Hf91": 2.76, "O108": -1.21, "C109": 0.17, "F113": -0.68, "sum over the atoms from the gas": -0.12}, "gap_eV": {"r²SCAN+rVV10": 3.77, "HSE06-D3(BJ)": 4.87}, "dipole_e_Å": 0.19}, {"state": "the path's end", "is": "a minimum", "energy_eV": -2.07, "lengths_Å": {"F113–C109": 3.23, "Hf91–F113": 1.93, "O108–C109": 1.43}, "stiff_vibrations_per_cm": [1477, 1497, 1506, 2997, 3068, 3103], "bonded_neighbours_Å": {"Hf91": "F113 1.93, O103 2.10, O94 2.14, O87 2.15, O70 2.26, O79 2.26, O101 2.41", "O108": "C109 1.43, Hf84 2.14, Hf98 2.15", "C109": "H112 1.09, H110 1.09, H111 1.09, O108 1.43", "F113": "Hf91 1.93"}, "bader_charges_e": {"Hf91": 2.77, "O108": -1.26, "C109": 0.51, "F113": -0.73, "sum over the atoms from the gas": -0.14}, "gap_eV": {"r²SCAN+rVV10": 4.55, "HSE06-D3(BJ)": 5.67}, "dipole_e_Å": -0.03}]}, "structures": {"about": "Positions in Å of the reacting groups and the atoms that hold them, with the vacuum along +z. The minima and saddles are r²SCAN+rVV10's. The slab is periodic in its plane, so two bonded atoms may be printed a cell apart.", "the path's start": "O70 4.52 2.89 11.66; O79 2.44 3.68 12.87; Hf84 7.67 5.46 13.33; O87 6.49 3.79 13.65; Hf91 4.46 3.21 13.69; O94 5.69 1.46 13.80; Hf98 5.06 7.16 13.85; O101 3.85 5.33 14.25; O103 3.25 1.64 14.31; O108 6.59 6.29 14.77; C109 5.21 4.30 16.83; H110 5.89 4.92 16.26; H111 5.67 3.82 17.69; H112 4.30 4.83 17.10; F113 4.80 3.22 15.97", "the saddle": "O70 4.51 2.87 11.68; O79 2.46 3.68 12.92; Hf84 7.69 5.45 13.29; O87 6.48 3.80 13.59; Hf91 4.44 3.17 13.80; O94 5.69 1.45 13.78; Hf98 5.04 7.20 13.82; O101 3.84 5.42 14.25; O103 3.23 1.57 14.31; O108 6.60 6.31 14.81; C109 5.85 4.79 16.19; H110 6.56 4.26 15.60; H111 6.06 4.93 17.24; H112 4.97 5.23 15.77; F113 4.77 3.19 15.89", "the path's end": "O70 4.51 2.88 11.66; O79 2.47 3.70 12.95; Hf84 7.74 5.39 13.21; O87 6.51 3.81 13.61; Hf91 4.47 3.21 13.89; O94 5.69 1.45 13.79; Hf98 4.96 7.20 13.80; O101 3.83 5.50 14.29; O103 3.23 1.57 14.31; O108 6.62 6.28 14.81; C109 6.72 5.88 16.18; H110 7.75 5.62 16.40; H111 6.42 6.71 16.82; H112 6.07 5.02 16.36; F113 4.76 3.34 15.79"}, "run_times": ["search for the step's paths with the learned potential PET-MAD and D3(BJ) (113 atoms): 1,131 s on 16 vCPUs (Intel Xeon).", "starts for a second search with the learned potential PET-MAD and D3(BJ) (113 atoms): 406 s on 8 vCPUs (AMD EPYC).", "searches for saddles and their ends with a learned potential, and not DFT (113 atoms): 32 s on one shared H100.", "r²SCAN+rVV10 relaxation, with the learned potential PET-MAD choosing the steps, 8 runs (108 to 113 atoms): 39 to 246 s each on 16 vCPUs (AMD EPYC, AMD EPYC 9755, Intel Xeon 6975P-C).", "r²SCAN+rVV10 single point, with a search for lower electronic states, 11 runs (108 to 113 atoms): 88 to 428 s each on 16 vCPUs (AMD EPYC, Intel Xeon 6975P-C, Intel Xeon Platinum 8488C).", "r²SCAN+rVV10 relaxation of a molecule in the DFT code, with the learned potential PET-MAD choosing the steps (5 atoms): 12 s on 8 vCPUs (AMD EPYC).", "r²SCAN+rVV10 single point of a molecule in the DFT code, with a search for lower electronic states (5 atoms): 22 s on 8 vCPUs (AMD EPYC).", "r²SCAN+rVV10 search for saddles and their ends in the DFT code, with the learned potential PET-MAD choosing the steps (113 atoms): 1,096 s on 16 vCPUs (AMD EPYC).", "rev-vdW-DF2 single point, with a search for lower electronic states, 2 runs (108 to 113 atoms): 75 to 211 s each on 16 vCPUs (AMD EPYC, Intel Xeon Platinum 8375C).", "RPBE single point, with a search for lower electronic states, 2 runs (108 to 113 atoms): 67 to 73 s each on 16 vCPUs (Intel Xeon, Intel Xeon 6975P-C).", "HSE06-D3(BJ) single point, with a search for lower electronic states, 2 runs (108 to 113 atoms): 23 to 36 s each on one H100.", "ωB97M-V single point, with a search for lower electronic states (113 atoms): 70 s on one H100.", "rev-vdW-DF2 single point of a molecule in the DFT code, with a search for lower electronic states (5 atoms): 15 s on 8 vCPUs (AMD EPYC).", "RPBE single point of a molecule in the DFT code, with a search for lower electronic states (5 atoms): 9 s on 8 vCPUs (AMD EPYC).", "HSE06-D3(BJ) single point of a molecule in the DFT code, with a search for lower electronic states (5 atoms): 16 s on 8 vCPUs (AMD EPYC).", "ωB97M-V single point of a molecule in the DFT code, with a search for lower electronic states (5 atoms): 39 s on 8 vCPUs (AMD EPYC).", "ωB97M-V single point, with a search for lower electronic states (108 atoms): 41 s on one H200.", "rev-vdW-DF2 single points on 3 structures in the DFT code, with a search for lower electronic states (113 atoms): 167 s on 16 vCPUs (AMD EPYC).", "RPBE single points on 3 structures in the DFT code, with a search for lower electronic states (113 atoms): 156 s on 16 vCPUs (AMD EPYC).", "HSE06-D3(BJ) single points on 3 structures in the DFT code, with a search for lower electronic states (113 atoms): 62 s on one H200.", "ωB97M-V single points on 3 structures in the DFT code, with a search for lower electronic states (113 atoms): 182 s on one H100.", "r²SCAN+rVV10 force constants by finite differences in the DFT code, 4 runs (108 to 113 atoms): 482 to 994 s each on 16 vCPUs (AMD EPYC).", "r²SCAN+rVV10 force constants by finite differences in the DFT code (5 atoms): 70 s on 8 vCPUs (AMD EPYC)."]}